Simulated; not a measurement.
{"formula": "NbRhSi", "space_group": "Pnma", "property": "surface energy and work function", "of": {"face": "(0 0 1)", "termination": "Nb, with Si at 0.36 Å beneath it as cut"}, "method": {"name": "r²SCAN on a slab", "program": "dft", "known_error": "In our r²SCAN tests, work functions were 0.2 eV too low on average and up to 0.7 (37 faces of 16 crystals), and five elements' mean surface energies within 21% of measurement; compounds' are untested."}, "notes": ["The surface stress is rough: in our test on one face of a metal, it went from 0.8 to 1.9 N/m with the mesh and the thickness.", "The cut breaks 25.0 Nb–Rh (2.90 to 2.95 Å), 16.6 Nb–Si (2.73 Å), 8.3 Nb–Nb (3.40 Å) and 8.3 Rh–Si (2.42 Å) bonds per nm², for the two new faces together.", "The slab is bare and stoichiometric. A learned potential (PET-OMat) chose its cut and starting positions, from which r²SCAN relaxed it. A reconstruction may have been missed, and no other thickness was tried."], "values": {"surface_energy_J_per_m2": 2.91, "work_function_eV": 4.03, "tensile_surface_stress_averaged_over_directions_N_per_m": 2.0, "outer_atoms_move_out_from_slab_middle_A": {"Nb": -0.22}}, "structure": {"cell": {"a": 6.413, "b": 3.747, "c": 7.306}, "sites": [["Nb", "4c", 0.025, 0.25, 0.1736], ["Rh", "4c", 0.1444, 0.25, 0.563], ["Si", "4c", 0.2693, 0.25, 0.8758]], "relaxed_in": "r²SCAN", "starting_structure": "a measured one from the Crystallography Open Database", "slab": {"atoms": 24, "thickness_A": 14.6, "surface_cell": {"a": 3.75, "b": 6.41, "gamma": 90.0}}}, "ground_state": {"method": "r²SCAN", "program": "dft", "energy_above_hull_meV_per_atom": 0, "magnetic_order": "none"}, "notes_on_the_results": {"notes": ["Another cut of this face gives 2.77 J/m²."]}, "run_times": {"this_property": ["The learned potential PET-OMat, first guess at the structure, which DFT may not use (12 atoms): 10 s on 4 vCPUs (AMD EPYC).", "The learned potential PET-OMat, screening and relaxations of candidate slabs, 3 runs (at most 112 atoms): from 37 s (1 face) to 2.5 min (13 faces) on 16 vCPUs (Intel Xeon), summing to 3.9 min.", "r²SCAN relaxation in a fixed cell, 5 runs (cell with vacuum): from 30 s (24 atoms, 60 k-points, 5 steps) to 89 s (48 atoms, 25 k-points, 7 steps) on 16 vCPUs (AMD EPYC), summing to 4.5 min.", "r²SCAN single point, 9 runs: from 13 s (12 atoms, 1,215 k-points) to 2.4 min (48 atoms, 64 k-points, cell with vacuum) on 16 vCPUs (AMD EPYC), summing to 7.1 min.", "Together these used 4.2 vCPU-hours.", "These runs were for 5 cuts of its faces together."]}}